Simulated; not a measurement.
{"formula": "CsPbI3", "space_group": "Pnma", "property": "relaxed structure and ground state", "method": {"name": "revPBE+D3", "program": "dft", "in_general": "The crystal is relaxed with density functional theory in a plane-wave PAW code, using revPBE+D3, with spin. That is revPBE, a GGA functional, with the D3(BJ) correction for dispersion forces. DFT starts from a learned potential's guess (PET-MAD or PET-OMat) where that lies near the starting structure, and from the starting structure too where the guess goes far. A few collinear magnetic orders are tried wherever a moment survives, and the relaxation keeps the starting symmetry unless such an order lowers it. All this is at 0 K, for perfectly ordered crystals, without zero-point energy, spin–orbit coupling or a Hubbard U.", "caveats": ["Spin–orbit coupling, which is left out, may narrow this gap. In our tests on 186 insulators with lead, pooled over methods from PBE and r²SCAN to hybrids and G₀W₀, it took 0.3 eV off the gap in the median, and up to 1.4.", "Two forms have this group. This is the yellow one, and the black perovskite is calculated apart."]}, "values": {"volume_Å3_per_atom": 44.94, "density_g_per_cm3": 5.33, "formation_energy_eV_per_atom": -1.04, "band_gap_eV": 2.6, "least_direct_gap_eV": 2.63, "magnetic_order": "none"}, "structure": {"cell": {"a": 10.517, "b": 4.768, "c": 17.926}, "sites": [["Cs", "4c", 0.0808, 0.25, 0.1714], ["Pb", "4c", 0.3419, 0.25, 0.9389], ["I", "4c", 0.2032, 0.25, 0.786], ["I", "4c", 0.3377, 0.25, 0.5011], ["I", "4c", 0.4636, 0.25, 0.113]], "relaxed_in": "revPBE+D3", "starting_structure": "a measured one from the Crystallography Open Database", "before_relaxation": {"space_group": "Pnma", "cell": {"a": 10.45, "b": 4.796, "c": 17.76}, "sites": [["Cs", "4c", 0.0843, 0.25, 0.1709], ["Pb", "4c", 0.3397, 0.25, 0.938], ["I", "4c", 0.2009, 0.25, 0.7872], ["I", "4c", 0.3367, 0.25, 0.5016], ["I", "4c", 0.4681, 0.25, 0.1145]]}}, "measured": ["Measured at 295 K: a = 10.450 Å, b = 4.796 Å and c = 17.760 Å (Straus et al., Journal of the American Chemical Society, 2019; COD 4127358). The relaxed volume is 1.0% larger. In the measured cell, the relaxed fractional coordinates put every atom within 0.06 Å of its measured place."], "notes_on_the_results": {"notes": ["Relaxed CsPbI₃: space group Pnma, 20 atoms in the primitive cell, 44.94 Å³ per atom, 5.33 g/cm³", "Neighbours: Cs has 9 I at 3.88 to 4.16 Å. Pb has 6 I at 3.11 to 3.37 Å [PbI₆ octahedron, angles 84 to 95°]. I1 has 1 Pb at 3.11 Å and 4 Cs (2 at 3.88 and 2 at 3.90 Å). I2 has 2 Pb at 3.24 Å (95° apart) and 3 Cs (2 at 3.97 and 1 at 4.01 Å). I3 has 3 Pb (2 at 3.28 and 1 at 3.37 Å) and 2 Cs at 4.06 and 4.16 Å.", "Formation energy: −1.040 eV per atom, from bcc Cs (space group Im-3m), fcc Pb (space group Fm-3m) and solid I₂ (space group Cmce).", "Magnetism: no moments survive from a start with parallel spins.", "Band gap (revPBE+D3): 2.60 eV, indirect, from a point near k = (0, 0.16, 0) to a point near k = (0.46, 0, 0). The least direct gap is 2.63 eV, at a point near k = (0.39, 0, 0). Spin–orbit coupling, which is left out, may narrow this gap. In our tests on 186 insulators with lead, pooled over methods from PBE and r²SCAN to hybrids and G₀W₀, it took 0.3 eV off the gap in the median, and up to 1.4. Here k is in the reciprocal axes of the conventional cell."]}, "run_times": {"this_calculation": ["revPBE+D3 single point (20 atoms, 12 k-points, spin-polarised): 42 s on 4 vCPUs (AMD EPYC).", "revPBE+D3 relaxation (20 atoms, 12 k-points, 7 steps): 51 s on 4 vCPUs (AMD EPYC).", "revPBE+D3 relaxation (20 atoms, 48 k-points, 2 steps): 18 s on 16 vCPUs (Intel Xeon).", "revPBE+D3 single point with band energies, 2 runs (20 atoms, 12 k-points): 26 s (bands at 24 k-points) and 35 s (bands at 37 k-points) on 16 vCPUs.", "revPBE+D3 single point with band energies (20 atoms, 12 k-points, bands at 14 k-points): 31 s on 4 vCPUs (AMD EPYC).", "s-dftd3, D3 dispersion energies at several volumes (20 atoms): 2 s on 4 vCPUs (AMD EPYC).", "Together these used 29 vCPU-minutes."]}}